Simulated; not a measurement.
{"formula": "Bi6SeO12", "space_group": "R-3", "property": "point defect", "of": {"defect": "Sn on Bi's site"}, "method": {"name": "r²SCAN supercell at one k-point, searched from several starting structures in PBEsol, relaxed in VASP, given its energies by single points in our DFT code, corrected for its size, and set against HSE06's band edges", "program": "VASP 6.6.1 for the supercells' structures, with our DFT code for their energies, our DFT code for the band edges and the permittivity, and pydefect 0.10.1 for the correction", "known_error": "Twenty donors' levels were 0.15 eV from measured ones on average, but the seven deeper than 0.1 eV were 0.4 off and the worst 1.4; formation energies were 0.5 eV off for Schottky and Frenkel pairs, nearly all in halides, and a like calculation of neutral oxygen vacancies was 0.8 eV off. All those tests but the oxygen vacancies' had VASP's energies for the supercells, and not our DFT code's. The cells weren't relaxed again in our DFT code, which would usually change the energies only slightly. A capture's relaxation and emission peak are more sensitive to that."}, "notes": ["Charges from +1 to −1 were calculated, in a supercell of 76 atoms whose images lie 10.4 Å apart. There, at one mean-value k-point, away from Γ, VASP relaxed nine defect structures with PBEsol, and then, with r²SCAN, the best at each charge that the defect held. A relaxation stops, often at its first step in the second functional, once it is predicted to gain under 4 meV more in the first or 8 meV in the second, and that gain is counted. One that runs out of steps may have up to 50 meV left. The size correction (after Kumagai and Oba) uses a static permittivity of 25 to 46 by axis.", "The remaining notes are on the crystal's structure and ground state.", "With spin–orbit coupling a gap in r²SCAN is usually too narrow, so it needn't be nearer the real one than the gap without."], "caution": "Some of these results are doubtful; see the notes after them.", "values": {"host_band_gap_eV": 3.03, "stable_charges": [1, 0, -1], "transition_levels": [{"charges": "+1/0", "above_valence_band_eV": 1.82, "below_conduction_band_eV": 1.21}, {"charges": "0/-1", "above_valence_band_eV": 2.88, "below_conduction_band_eV": 0.15}], "formation_energy_with_fermi_level_at_valence_band_top_eV": {"+1": -0.23, "0": 1.59, "-1": 4.46}, "formation_energy_with_fermi_level_in_mid_gap_eV": 1.28, "growth_for_these_energies": {"chemical_potentials_from_elements_at_0_K_eV": {"Sn": -4.51, "Bi": -2.31}, "in_equilibrium_with": ["the phases into which the crystal would decompose, in its place", "solid Bi₁₀O₁₂(SeO₄)₃ (structure by analogy)", "solid Bi₁₄O₂₀(SeO₄) (structure by analogy)", "solid Bi₂O₂(SeO₃) from the Materials Project", "solid Bi₂Sn₂O₇ from OQMD"]}, "unpaired_electrons": {"+1": 0, "0": 1, "-1": 0}, "capture_of_a_carrier": {"charge_before": -1, "captures": "hole", "zero_phonon_line_eV": 2.87, "relaxation_energy_eV": 1.98, "mean_phonon_energy_meV": 28, "huang_rhys_factor": 71.2, "classical_barrier_to_nonradiative_capture_eV": 0.1, "emission_peak_if_radiative_eV": 0.9, "emission_width_at_300_K_eV": 0.79}}, "structure": {"cell": {"a": 10.412, "c": 9.186}, "sites": [["Bi", "18f", 0.0471, 0.2372, 0.6597], ["Se", "3a", 0, 0, 0], ["O", "18f", 0.0363, 0.161, 0.8894], ["O", "18f", 0.0399, 0.203, 0.3922]], "relaxed_in": "r²SCAN", "starting_structure": "a calculated one from the Alexandria database"}, "ground_state": {"method": "r²SCAN", "program": "our DFT code", "energy_above_hull_meV_per_atom": 103, "magnetic_order": "none"}, "notes_on_the_results": {"notes": ["Aligned by the mean electrostatic potential, HSE06's valence-band top lies 0.47 eV below r²SCAN's, and its conduction-band bottom 0.30 eV above r²SCAN's, whose gap is 2.25 eV with the supercell's settings. These values leave out spin–orbit coupling, which narrows the ground state's gap by 0.13 eV. Unless it is said below, a deep level stays put while those edges move, so its depth changes by that edge's shift.", "The formation energies and levels are from single points in our DFT code with r²SCAN, at the same k-point, on the structures that VASP relaxed: the perfect cell's and the defect's at charges of +1, 0 and −1. The elements' energies are our DFT code's too, as the chemical potentials are. The structures, the spins, the orbitals that decide which states count and the relaxation that follows a capture are VASP's. So are r²SCAN's own gap and band edges above, and the energy by which the perfect crystal traps a carrier, which therefore compares only roughly with the energies here.", "At a charge of −1, it has 4 O at 2.15 to 2.52 Å, where Bi had 4 O at 2.17 to 2.48 Å. At a charge of 0, with one unpaired electron and 77% of the atoms' spin on four O and one Se, it has 6 O at 2.00 to 2.31 Å, where Bi had 4 O at 2.17 to 2.48 Å, and 2 O atoms have moved 0.7 to 0.9 Å off their sites. At a charge of +1, it has 6 O at 2.00 to 2.31 Å, where Bi had 4 O at 2.17 to 2.48 Å, and 3 O atoms have moved 0.7 to 0.9 Å off their sites.", "By these energies the crystal can't form from O₂ at 1000 K and 1 bar (−1.10 eV for O), so, of the growths that its competing phases allow, the one that needs the least of that gas is taken, whether or not it is the best. These energies put the crystal 103 meV per atom above its competing phases of other formulas, so it is taken as level with them, which narrows the chemical potentials' range or fixes them.", "At a charge of −1 the defect can capture a hole from the valence-band top, which frees 2.87 eV. The atoms then move, and give 1.98 eV to phonons, so the emission peaks at 0.90 eV. Of that relaxation, 0.24 eV is the correction for the cell's size, mostly for the ions' polarisation beyond it. The motion and its forces are only those within the cell. By the forces that set off that motion, the phonons' mean energy is 28 meV, and so the Huang–Rhys factor is 71. That makes the band 0.55 eV wide at half its height in the cold, and 0.79 eV at 300 K. The two states' parabolas cross 0.10 eV up, which is the classical barrier to capture without light. Any error in HSE06's gap passes into these energies. Stiff modes rule the phonons' mean energy, so the Huang–Rhys factor is a lower bound. In our tests in GaN, this method's emission peaks were 0.15 to 0.9 eV too low.", "With the Fermi level less than 0.23 eV above the valence-band top its energy is below zero, so it would form until it had pushed the Fermi level back. No growth is in equilibrium with so unstable a crystal. Its own atoms' chemical potentials are on average 0.10 eV higher than those that are used, and one element's may be many times that, which would shift the formation energies, but not the levels.", "The level (0/−1) lies inside r²SCAN's own conduction band, and would leave the gap if it moved with that edge to HSE06's. By this method, the last electron at a charge of −1 is bound hardly more deeply, if at all, than one that traps itself in the perfect crystal, which gains perhaps 0.69 eV with its self-interaction avoided. So it may belong or pass to the host, and that charge may not be stable. Only the nearest neighbours are listed, so longer bonds may be left out. In such a compound of Bi, HSE06's gap may be too wide as well as too narrow, and the levels' depths err with it. The edges' error also passes into the formation energies of charged states, and of those with a shallow or localised carrier.", "The remaining notes are on the crystal's structure and ground state.", "Without spin–orbit coupling, a wide gap in r²SCAN of an oxide of Bi is typically within about 10% of the measured edge of absorption."]}, "run_times": {"this_property": ["Our DFT code, r²SCAN single point, 6 runs: from 24 s (19 atoms, 54 k-points) to 81 s (76 atoms, 1 k-point) on 4 vCPUs, summing to 5.0 min.", "Our DFT code, HSE06 single point with band energies (19 atoms, 54 k-points, bands at 2 k-points): 99 s on 16 vCPUs (AMD EPYC).", "Our DFT code, r²SCAN single point with band energies (19 atoms, 80 k-points, bands at 4 k-points): 16 s on 4 vCPUs (Intel Xeon 6975P-C).", "Our DFT code, r²SCAN DFPT Γ-point phonons, permittivity and Born charges with their ground state (19 atoms, 4×4×4 k-mesh, further k-points of its own for the field's response): 3.6 min on 4 vCPUs (Intel Xeon 6975P-C).", "pydefect, finite-size charge corrections, 9 runs: 2 to 6 s each on 4 vCPUs, summing to 30 s.", "Its runs, timed or not, include those on the perfect crystal, and any on an element, but not those behind its hull of competing phases."]}}